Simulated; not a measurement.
{"formula": "Ge3Sb4O12", "space_group": "I-43d", "property": "elastic stiffness", "method": {"name": "r²SCAN, from the stresses under strains of about 1% with the atoms relaxed, at 0 K", "program": "dft", "known_error": "In our tests of r²SCAN on semiconductors and insulators without moments, the bulk modulus was typically 6% from the measured one (167 crystals), and the shear modulus 4%, mostly too high (57)."}, "notes": ["The constants are the independent ones, in Voigt's notation.", "The first three moduli are a polycrystal's, as Hill's means of Reuss's and Voigt's bounds, and they give the sound speeds and the Debye temperature. The hydrostatic bulk modulus is a single crystal's, in the limit of zero pressure. The minimum conductivity is Cahill's estimate of what vibrations alone would carry in the same solid fully disordered, at high temperature, and isn't the crystal's.", "An elastically stable crystal can still have unstable vibrations.", "The values leave out spin–orbit coupling.", "The remaining notes are on the crystal's structure and ground state.", "The gap in r²SCAN is typically 20 to 30% too narrow, by our tests."], "structure": {"cell": {"a": 10.553}, "sites": [["Ge", "12a", 0.375, 0, 0.25], ["Sb", "16c", 0.0979, 0.0979, 0.0979], ["O", "48e", 0.0337, 0.1189, 0.6786]], "relaxed_in": "r²SCAN", "starting_structure": "a calculated one from the Materials Project"}, "values": {"bulk_modulus_GPa": 36.4, "shear_modulus_GPa": 37.4, "young_modulus_GPa": 83.6, "poisson_ratio": 0.12, "elastically_stable": true, "elastic_constants_GPa": {"C11": 81.5, "C12": 13.9, "C44": 40.0}, "density_g_per_cm3": 5.07, "hydrostatic_bulk_modulus_GPa": 36.4, "bulk_modulus_bounds_GPa": [36.4, 36.4], "shear_modulus_bounds_GPa": [37.3, 37.5], "universal_anisotropy_index": 0.03, "bulk_over_shear_modulus": 0.97, "young_moduli_along_x_y_z_GPa": [77.4, 77.4, 77.4], "linear_compressibilities_along_x_y_z_per_TPa": [9.15, 9.15, 9.15], "longitudinal_sound_speed_km_per_s": 4.13, "transverse_sound_speed_km_per_s": 2.72, "mean_sound_speed_km_per_s": 2.97, "debye_temperature_K": 355, "minimum_lattice_thermal_conductivity_W_per_m_K": 0.86}, "ground_state": {"method": "r²SCAN", "program": "dft", "energy_above_hull_meV_per_atom": 8, "magnetic_order": "none"}, "run_times": {"this_property": ["r²SCAN relaxation in a fixed cell for the elastic constants, 3 runs (38 atoms, 32 k-points): from 16 s (2 steps) to 63 s (6 steps) on 16 vCPUs (AMD EPYC), summing to 2.1 min."]}}